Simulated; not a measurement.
{"material": "A free film of monoclinic (P2₁/c) HfO2 with (-111) faces, 8 layers of cations thick, at its crystal's own lattice, with 4 × (O replaced by 2 F) on each face of the cell", "series": ["A free film of monoclinic (P2₁/c) HfO2 with (-111) faces, 8 layers of cations thick, at its crystal's own lattice, with both faces ended alike. What changes is the ending.", "A free film of monoclinic (P2₁/c) HfO2 with (-111) faces, at its crystal's own lattice, with 4 × (O replaced by 2 F) on each face of the cell. What changes is the thickness.", "A free film of a compound in the phase monoclinic (P2₁/c) with (-111) faces, 8 layers of cations thick, at its crystal's own lattice, with 4 × (O replaced by 2 F) on each face of the cell. What changes is the compound.", "A free film of HfO2 with faces that come from the fluorite cube's {111}, 8 layers of cations thick, at its crystal's own lattice, with 4 × (O replaced by 2 F) on each face of the cell. What changes is the phase and its face."], "method": "Plane-wave PAW DFT in VASP 6.6.1, with static nuclei and a 600 eV cutoff, on a neutral periodic film of Hf32O56F16 with 14 Å of vacuum and a dipole correction. It was cut from the crystal's r²SCAN+rVV10 structure (indexed on a cell of 5.087, 5.183 and 5.249 Å at 90.0°, 99.3° and 90.0°), with a face of 6.693 × 7.262 Å at 63.7°. Energies are on a 1×2 k-mesh that is shifted off Γ. Levels are on a 2×2 one with Γ, which can miss a band's edge, and so are HSE06's energies, as differences from r²SCAN+rVV10's. One-shot HSE06 is HSE06's energy and levels on r²SCAN+rVV10's orbitals, without self-consistency. There is no vibrational energy, substrate or electrode. The learned potential PET-MAD, with an electrostatic term of ours, relaxed 740 arrangements of a face on 1 cut of the crystal, with the inside held, and then 40 whole films. It also relaxed 19 starts made from the forms that like films take at another thickness or strain, in a smaller cell or in a like compound. This film comes from such a start. With steps from PET-MAD, r²SCAN+rVV10 relaxed 7 structures, and this is the lowest that keeps the phase. The others ended +0.06, +0.12, +0.18, +0.36, +0.62 and +0.69 eV from it. No larger cell was searched, and no other phase unless this film or a like one fell into it. Every atom was free, with no symmetry. The other functionals' values are single points on that structure and on its crystal's. By our own marks, a film keeps its phase if at most a twentieth of its middle layers' bonds break, as few are new, and as vectors they lie within 0.42 Å of the crystal's on average. A bond that moves by over 1.2 Å counts as broken.", "known_errors": ["We have no measured energy for this sort of ending.", "The crystals' ionisation energies in HSE06, one-shot or self-consistent, against 9 from photoemission on oxides and GaN: 7% off on average (our mark is 10%), and 3 are too large in size; the changes between them are 71% off (mark 50%), and 24 of 27 go the right way. This missed our marks.", "A search with twice the effort, from another seed, found a lower form, by over 0.02 J/m², in 3 of 34 films with an ending or moved ions that keep their phase. The largest gain was 0.09 J/m², or 8% of their mean surface energy.", "The records give the forms so found, but a film with no such start may have missed as much.", "In PBEsol, Quantum ESPRESSO's energies for each area differ from VASP's by 1.1% on average, in 82 of our bare films.", "On average over the 348 of our bare HfO2 films that had both, one-shot HSE06 differs from self-consistent HSE06 by 0.3% in the energy for each area, +0.05 eV (+0.6%) in the ionisation energy and +0.13 eV (+2.5%) in the gap.", "Another code, our DFT code, with its own PAW files, puts the polar, antipolar and tetragonal crystals' r²SCAN+rVV10 energies over the monoclinic's within 2.1 meV per cation of VASP's, and within 3.5%."], "thickness_at_the_crystal's_density_nm": 2.51, "r²SCAN+rVV10_phase": "Of the 140 bonds that its middle has as cut, it has broken 0, and it has made 0 new. As vectors they lie 0.01 Å from the crystal's. The coordination there is 6.8. So it keeps its phase.", "energies": {"about": "The film's energy over that of its crystal and the gases, for the area of its two faces, so it's their mean. The cell takes up 16 HF and gives off 8 H2O, as free molecules at 0 K.", "surface_energy_J_per_m2": {"r²SCAN+rVV10": -1.057, "r²SCAN": -1.219, "PBEsol": -0.988, "LDA": -1.115, "one-shot HSE06": -1.046}, "the_compound's_usual_phase": "monoclinic (P2₁/c)", "the_film's_energy_over_that_phase's_crystal_and_the_gases_meV_per_cation": {"r²SCAN+rVV10": -179.6, "r²SCAN": -207.1, "PBEsol": -167.9, "LDA": -189.5, "one-shot HSE06": -177.7}, "coverage": "9.18 × (O replaced by 2 F) per nm²", "energy_of_the_change_from_the_bare_film_eV": {"for": "each (O replaced by 2 F)", "r²SCAN+rVV10": -1.741, "r²SCAN": -1.685, "PBEsol": -1.471, "LDA": -1.706, "one-shot HSE06": -1.478, "methods_agree_on_the_sign": "yes"}}, "r²SCAN+rVV10_stress": {"about": "The film's stress beyond its crystal's, as the mean of its two faces. It's positive where a face would shrink, and x is along the cell's first axis.", "surface_stress_N_per_m": {"xx": 0.37, "yy": -0.21, "xy": 0.07}}, "levels_eV": {"the_top's_vacuum_over_the_bottom's": {"r²SCAN+rVV10": 0.21, "r²SCAN": 0.2, "PBEsol": 0.16, "LDA": 0.16}, "about_the_edges": "Against the vacuum beside each face. The film's own edges are its last filled and first empty levels, wherever in the film they lie. The crystal's edges are those of the bulk, placed by the mean potential at the middle layers' cations, so they leave out surface states and confinement.", "the_film's_own_edges": {"r²SCAN+rVV10": {"top": {"ionisation_energy": 10.13, "electron_affinity": 5.52}, "bottom": {"ionisation_energy": 9.92, "electron_affinity": 5.31}, "gap": 4.61}, "one-shot HSE06": {"top": {"ionisation_energy": 10.87, "electron_affinity": 5.06}, "bottom": {"ionisation_energy": 10.66, "electron_affinity": 4.85}, "gap": 5.81}}, "the_crystal's_edges": {"r²SCAN+rVV10": {"top": {"ionisation_energy": 10.12, "electron_affinity": 5.57}, "bottom": {"ionisation_energy": 9.91, "electron_affinity": 5.36}, "gap": 4.56}, "one-shot HSE06": {"top": {"ionisation_energy": 10.86, "electron_affinity": 5.1}, "bottom": {"ionisation_energy": 10.65, "electron_affinity": 4.9}, "gap": 5.75}}, "change_in_the_crystal's_ionisation_energy_from_the_bare_film_as_the_faces'_mean": {"r²SCAN+rVV10": 2.73, "one-shot HSE06": 2.72, "methods_agree_on_the_sign": "yes"}}, "r²SCAN+rVV10_structure": {"about": "Coordinations are Hoppe's effective ones, with their weighted bond lengths. An anion's charge is Bader's, with its hydrogens'. A face's anions are those down to 1.2 Å under its outer layer of cations.", "space_group_within_0.05_A": "P1", "its_cut_leaves_two_like_faces": false, "the_crystal": {"coordination": 6.8, "bond_A": 2.125, "bader_charge_e": 2.65, "anions": ["4 O on 3 cations at 2.08 Å, -1.30 e", "4 O on 4 cations at 2.19 Å, -1.35 e"]}, "layers_of_cations_from_the_top": {"coordination": [6.2, 6.8, 6.8, 6.8, 6.8, 6.8, 6.8, 6.6], "bond_A": [2.079, 2.121, 2.125, 2.125, 2.125, 2.127, 2.118, 2.098], "bader_charge_e": [2.73, 2.66, 2.66, 2.66, 2.66, 2.66, 2.66, 2.73]}, "each_face's_anions_and_any_foreign_ones_inside": {"top": ["3 F on 1 cation at 1.88 Å, -0.65 e", "4 F on 2 cations at 2.09 Å, -0.73 e", "1 F on 3 cations at 2.24 Å, -0.76 e", "2 O on 3 cations at 2.09 Å, -1.30 e", "1 O on 4 cations at 2.20 Å, -1.35 e"], "bottom": ["2 F on 1 cation at 1.88 Å, -0.65 e", "5 F on 2 cations at 2.12 Å, -0.73 e", "1 F on 3 cations at 2.19 Å, -0.76 e", "2 O on 3 cations at 2.08 Å, -1.28 e", "1 O on 4 cations at 2.19 Å, -1.34 e"]}, "cell_A": [[6.693, 0.0, 0.0], [3.221, 6.509, 0.0], [0.0, 0.0, 42.2]], "fractional_positions": {"F": "0.1157 0.5783 0.8338; 0.5447 0.7053 0.8279; 0.8837 0.1467 0.8164; 0.2382 0.2369 0.7997; 0.4803 0.4302 0.7886; 0.8061 0.7815 0.7879; 0.4382 0.9619 0.7621; 0.7867 0.1014 0.7545; 0.5825 0.5339 0.2454; 0.9248 0.6625 0.2369; 0.3901 0.9296 0.2263; 0.0709 0.2663 0.2223; 0.7259 0.2014 0.2127; 0.2243 0.7058 0.2078; 0.8987 0.9403 0.1678; 0.2207 0.0807 0.1662", "Hf": "0.1278 0.5525 0.7892; 0.5623 0.6685 0.7838; 0.0540 0.1089 0.7795; 0.9034 0.4752 0.7195; 0.4236 0.9230 0.7112; 0.8596 0.0247 0.7068; 0.3819 0.4739 0.7028; 0.2058 0.8417 0.6436; 0.7291 0.2922 0.6380; 0.1629 0.3932 0.6341; 0.6885 0.8412 0.6272; 0.5096 0.2098 0.5697; 0.0357 0.6562 0.5633; 0.4682 0.7599 0.5591; 0.9928 0.2074 0.5533; 0.8152 0.5754 0.4952; 0.3401 0.0232 0.4891; 0.7729 0.1262 0.4850; 0.2985 0.5735 0.4788; 0.1200 0.9416 0.4210; 0.6454 0.3888 0.4146; 0.0791 0.4908 0.4107; 0.6026 0.9400 0.4045; 0.4275 0.3060 0.3462; 0.9536 0.7534 0.3412; 0.3828 0.8590 0.3364; 0.9110 0.3027 0.3301; 0.7297 0.6784 0.2745; 0.2541 0.1259 0.2641; 0.7016 0.2127 0.2618; 0.2183 0.6689 0.2564; 0.0606 0.0166 0.1972", "O": "0.2064 0.7976 0.7809; 0.8780 0.4381 0.7701; 0.1823 0.4920 0.7397; 0.5393 0.6188 0.7304; 0.0941 0.1341 0.7267; 0.7796 0.7902 0.7157; 0.5040 0.1613 0.7047; 0.1860 0.8091 0.6940; 0.7463 0.3335 0.6899; 0.0998 0.4586 0.6810; 0.4878 0.8575 0.6647; 0.8433 0.9823 0.6564; 0.4019 0.5075 0.6512; 0.0851 0.1542 0.6415; 0.8075 0.5296 0.6300; 0.4909 0.1763 0.6204; 0.0491 0.7018 0.6152; 0.4053 0.8277 0.6061; 0.7934 0.2222 0.5909; 0.1486 0.3486 0.5819; 0.7076 0.8740 0.5766; 0.3905 0.5215 0.5672; 0.1126 0.8954 0.5555; 0.7961 0.5427 0.5460; 0.3544 0.0683 0.5409; 0.7087 0.1955 0.5320; 0.0995 0.5873 0.5164; 0.4538 0.7147 0.5075; 0.0122 0.2403 0.5024; 0.6955 0.8876 0.4930; 0.4176 0.2615 0.4810; 0.1009 0.9090 0.4718; 0.6595 0.4342 0.4665; 0.0137 0.5621 0.4576; 0.4048 0.9526 0.4422; 0.7592 0.0802 0.4332; 0.3174 0.6064 0.4280; 0.0006 0.2537 0.4189; 0.7229 0.6273 0.4064; 0.4068 0.2746 0.3974; 0.9649 0.7997 0.3922; 0.3170 0.9306 0.3834; 0.7115 0.3165 0.3678; 0.0673 0.4435 0.3589; 0.6223 0.9729 0.3538; 0.3076 0.6193 0.3451; 0.0285 0.9914 0.3323; 0.7146 0.6419 0.3239; 0.2700 0.1648 0.3168; 0.6242 0.2977 0.3089; 0.0218 0.6755 0.2938; 0.3775 0.8012 0.2856; 0.9250 0.3394 0.2800; 0.6161 0.9857 0.2721; 0.3490 0.3543 0.2569; 0.0216 0.9863 0.2516"}}, "notes_on_the_results": {"doubts": ["It lies on another cut of the crystal than the one that breaks the fewest bonds, on which it ended higher or left its phase. Its cut leaves part of a rumpled layer on each face, so each of its layers here joins parts of two. Like films may lie on either cut, and a difference between them can be mainly due to that.", "The bare film that its change counts from lies on another cut of the crystal, so that change includes rearranging the film from one cut to the other."]}, "run_times": ["a crystal's r²SCAN+rVV10 relaxation in VASP, with steps from PET-MAD (12 atoms): 473 s on 16 vCPUs (AMD EPYC).", "a search of the faces with the learned potential PET-MAD, 5 runs (96 to 104 atoms): 215 to 461 s each on 16 vCPUs (AMD EPYC, Intel Xeon).", "a film's r²SCAN+rVV10 relaxation in VASP, with steps from PET-MAD, 14 runs (96 to 104 atoms): 638 to 2,892 s each on 32 vCPUs (AMD EPYC, Intel Xeon).", "relaxations with the learned potential PET-MAD, 5 runs (96 to 104 atoms): 36 to 208 s each on 8 vCPUs (AMD EPYC, Intel Xeon).", "a film's single points in VASP, in r²SCAN+rVV10, r²SCAN, PBEsol and the LDA, with Bader's charges by critic2, 2 runs (96 to 104 atoms): 2,232 to 2,251 s each on 32 vCPUs (AMD EPYC).", "a film's one-shot HSE06 single point in VASP, after one in r²SCAN+rVV10, 2 runs (96 to 104 atoms): 2,084 to 3,938 s each on 32 vCPUs (AMD EPYC).", "a crystal's single points in VASP, in r²SCAN+rVV10, r²SCAN, PBEsol and the LDA, with Bader's charges by critic2 (12 atoms): 213 s on 8 vCPUs (AMD EPYC).", "a crystal's one-shot HSE06 single point in VASP, after one in r²SCAN+rVV10, 2 runs (12 atoms): 135 to 283 s each on 8 vCPUs (AMD EPYC).", "a crystal's single points in VASP, in r²SCAN+rVV10, r²SCAN, PBEsol and the LDA, with Bader's charges by critic2 (12 atoms): 176 s on 16 vCPUs (AMD EPYC).", "a molecule's r²SCAN+rVV10 relaxation in VASP, and its single points in the other functionals, 2 runs (2 to 3 atoms): 457 to 496 s each on 16 vCPUs (AMD EPYC)."]}